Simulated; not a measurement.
{"material": "amorphous SiO₂/largely crystalline HfO₂ with an oxide layer of 75% Ti and 25% W", "family": "dipole layers between amorphous silica and largely crystalline hafnia", "design": {"dopant": "W", "codopant": "Ti", "share": 75}, "added_cations_1e14_per_cm2": {"Ti": 5.44, "W": 1.81}, "method": "Learned potentials made this structure. NEP89 quenched the two films, and PET-MAD relaxed them, and then, with every mass set to 25 u, melted the middle of the stack at 5000 K, held it at 3200 K for 4.5 ps, cooled it to 1400 K in 9 ps and then to 100 K, and relaxed it. r²SCAN at 500 eV (PAW, Γ point, dipole correction) then relaxed it for up to 12 steps, towards 0.12 eV/Å. Atoms tagged 0 stayed where the potentials put them, and those tagged 2 moved as one body. The undoped stacks' and crystalline oxides' values were calculated beforehand in the DFT code, with the same PAW files. A threshold shift is the vacuum step of a blank, which is the same stack with a layer of HfO₂, less this stack's.", "check_against_measurements": "This method missed its check: for six elements, differences between mean shifts were 0.32 V off, where 0.25 was allowed and predicting no change gives 0.44. That supports a large change's direction, and not its size. The other quantities are unchecked. Measured with Ti alone, in other stacks: about +0.25 V for 1 nm of its oxide (Maeng et al., Applied Physics Letters 96, 082905, 2010). No measured shift was compared for W.", "limits": "There is no silicon channel, gate metal or fixed charge, and the layer was put at the interface by hand. The potentials have no explicit long-range electrostatics. PET-MAD's energies favour large dipoles more than r²SCAN's do, so it probably exaggerates differences between layers. The slab's free faces can set its gap. The melt's height is fixed by an assumed volume for each oxide, which the added thickness mostly repeats.", "note": "This is one small glass. Its step scatters from glass to glass by 0.6 to 1.2 V, depending on the layer, so only the mean of many is a prediction. A state's shares are as the DFT code divides it among the atoms, and another division would give other shares.", "zero_of_the_shifts": "The blank only adds HfO₂ to HfO₂, which should shift nothing, yet its vacuum step lies 0.26 ± 0.05 V from that of the stack with no layer, for an unknown cause. So the zero of these shifts is unsure by about that much, and those from the blank were mostly more negative than the measured ones. This layer's mean shift is negative from the blank and positive from the stack with no layer, so the calculation doesn't show which way it moves a threshold.", "threshold_shift_of_all_cells_V": {"mean": -0.244, "standard_error": 0.078, "cells": 125, "mean_from_the_stack_with_no_layer": 0.011}, "r2SCAN": {"vacuum_step_hafnia_less_silica_eV": -1.743, "slab_gap_eV": 2.984, "highest_filled_state_shares": {"O": 0.95, "Si": 0.0, "Hf": 0.05, "Ti": 0.0, "W": 0.0}, "lowest_empty_state_shares": {"O": 0.34, "Si": 0.01, "Hf": 0.03, "Ti": 0.17, "W": 0.45}, "threshold_shift_V": 0.572, "largest_force_left_eV_per_angstrom": 0.094, "dopants": {"Ti": {"effective_coordination_number": 4.24, "oxygen_bond_angstrom": 1.867, "share_of_its_oxygens_on_Si": 0.08, "share_of_its_oxygens_on_Hf": 0.75}, "W": {"effective_coordination_number": 4.85, "oxygen_bond_angstrom": 1.867, "share_of_its_oxygens_on_Si": 0.1, "share_of_its_oxygens_on_Hf": 0.6}}, "Si_O_Si_bridges": 43, "oxygens_on_one_Si": 10, "O_O_bonds": 0}, "structure_from_the_learned_potentials": {"cell_angstrom": [10.5, 10.5, 29.0], "elements": "O O O O O Si Si O O O O O O O Si O O Si O O O Si Si Si Si O O Si O O O Si O Si O O O O O O O Si O O O Si O Si O O Si Si O O Si O Si O O Si Si O O O Si O Si O O Si O Si Hf Hf Hf Hf Hf O O O O Hf O O Hf O Hf Hf Hf O O O O Hf O Hf O O O O O O O O O O O O O O O Hf Hf O Hf O Hf O O O Hf O Hf O O O O Hf O Hf O Hf Hf Hf O O O O O O O O O Hf O Ti Ti W O O O O O O O O O Ti O O O O O Ti Ti Ti W O O O", "tags": "11101111001111100001111010001011000001101101100001000001001011000110000121212121212221212211122211122221221121121221221211112211111121221221221111111111111111111111111111", "positions_angstrom": [[2.857, 8.834, 12.688], [2.577, 5.672, 12.358], [2.214, 4.812, 9.865], [6.349, 4.383, 5.567], [6.766, 9.016, 9.029], [2.59, 8.437, 14.23], [2.146, 6.093, 10.886], [6.033, 5.079, 11.272], [3.03, 7.819, 5.919], [0.044, 4.913, 8.298], [10.094, 0.215, 9.838], [0.12, 3.94, 12.103], [9.584, 1.529, 11.902], [8.445, 5.834, 10.44], [3.57, 9.774, 11.591], [4.617, 9.996, 6.088], [5.6, 1.878, 5.573], [1.66, 4.864, 8.354], [2.139, 3.711, 7.322], [0.601, 6.509, 11.281], [7.066, 7.731, 11.284], [6.622, 3.545, 11.244], [2.47, 8.725, 9.208], [7.954, 4.515, 5.831], [6.91, 6.208, 10.514], [3.749, 8.804, 8.268], [10.024, 2.492, 7.253], [2.183, 3.877, 5.701], [6.579, 2.97, 9.709], [4.959, 3.397, 7.647], [8.052, 3.55, 11.924], [9.499, 3.07, 11.361], [3.728, 3.622, 5.271], [8.817, 10.15, 5.968], [9.662, 0.844, 5.236], [1.021, 2.878, 5.105], [1.15, 9.013, 8.266], [9.815, 4.91, 15.017], [6.269, 6.475, 9.065], [2.187, 6.271, 7.759], [2.699, 7.392, 10.116], [4.198, 2.163, 11.68], [5.723, 0.973, 8.046], [9.551, 8.259, 9.49], [2.595, 9.908, 10.312], [6.803, 7.678, 8.118], [1.872, 5.429, 5.292], [10.202, 9.527, 8.75], [5.679, 7.827, 6.949], [3.727, 0.74, 12.226], [5.149, 3.364, 6.019], [10.038, 2.383, 5.625], [9.385, 9.998, 7.469], [8.171, 4.303, 7.447], [5.798, 0.552, 6.464], [4.153, 2.228, 10.032], [9.48, 3.697, 8.195], [8.848, 3.365, 5.085], [6.949, 8.705, 16.715], [4.233, 8.568, 6.754], [6.595, 9.207, 10.626], [9.413, 3.123, 9.722], [7.244, 10.468, 6.084], [8.555, 5.945, 5.315], [9.135, 7.288, 6.034], [5.688, 2.569, 12.122], [5.336, 2.366, 8.85], [8.223, 7.359, 7.393], [0.26, 7.228, 6.212], [1.817, 6.752, 6.247], [8.934, 8.699, 5.233], [9.254, 0.096, 11.243], [0.965, 1.294, 23.478], [5.15, 4.723, 19.823], [3.559, 3.045, 22.394], [10.092, 8.317, 19.788], [8.808, 6.545, 22.37], [4.33, 1.758, 15.394], [2.443, 4.793, 22.098], [0.945, 6.804, 19.628], [7.688, 4.796, 22.086], [2.61, 6.339, 18.483], [4.93, 3.049, 23.867], [7.372, 10.039, 23.904], [6.224, 1.293, 23.49], [1.232, 0.443, 17.177], [3.56, 6.546, 22.391], [9.37, 7.458, 11.263], [8.806, 10.044, 22.369], [2.116, 3.042, 23.915], [9.471, 10.245, 15.615], [1.628, 4.259, 14.577], [3.868, 1.589, 18.129], [6.225, 4.794, 23.487], [10.174, 3.044, 23.845], [0.969, 4.792, 23.48], [6.426, 2.979, 20.008], [8.956, 10.007, 20.289], [4.249, 4.244, 15.276], [4.969, 1.301, 21.908], [4.97, 8.295, 21.907], [7.373, 6.545, 23.901], [2.115, 6.545, 23.907], [3.801, 10.278, 20.141], [7.689, 8.294, 22.083], [10.216, 1.298, 21.889], [6.643, 4.94, 18.431], [9.198, 3.036, 20.137], [10.217, 8.298, 21.891], [9.667, 9.296, 12.086], [2.245, 8.316, 17.792], [6.226, 8.292, 23.485], [5.548, 5.01, 16.646], [7.373, 3.046, 23.903], [0.968, 8.296, 23.478], [3.846, 6.311, 20.13], [3.558, 10.048, 22.39], [4.929, 10.048, 23.862], [2.041, 3.256, 16.766], [2.114, 10.045, 23.911], [7.726, 2.943, 18.476], [8.992, 6.54, 20.196], [10.171, 1.072, 19.729], [4.632, 6.838, 17.219], [10.175, 6.546, 23.845], [4.929, 6.546, 23.867], [1.482, 1.853, 19.296], [2.562, 10.216, 18.514], [8.883, 1.179, 18.102], [0.672, 7.886, 16.307], [4.081, 8.304, 14.898], [10.226, 4.991, 19.733], [8.806, 3.045, 22.371], [5.029, 1.389, 19.86], [2.441, 1.297, 22.095], [10.217, 4.793, 21.893], [9.258, 6.505, 13.132], [2.444, 8.298, 22.097], [4.967, 4.799, 21.908], [3.858, 3.084, 20.238], [10.173, 10.05, 23.844], [7.688, 1.294, 22.092], [6.837, 5.817, 15.392], [0.676, 5.501, 13.208], [1.949, 1.586, 14.548], [0.611, 0.752, 15.595], [8.548, 6.194, 14.805], [2.991, 3.093, 14.562], [10.259, 2.416, 15.869], [1.61, 4.524, 19.17], [3.352, 3.108, 12.768], [1.154, 6.04, 16.934], [9.69, 8.787, 17.831], [5.073, 9.357, 11.126], [9.328, 7.466, 15.708], [4.487, 9.957, 17.114], [3.974, 4.572, 18.133], [2.574, 3.069, 18.491], [6.809, 0.502, 15.851], [6.244, 2.96, 16.886], [1.558, 7.15, 14.436], [9.501, 4.227, 17.894], [7.595, 10.404, 11.047], [5.166, 8.38, 16.406], [8.412, 9.932, 16.969], [0.257, 4.032, 16.395], [5.445, 1.19, 16.684], [6.377, 0.958, 18.429], [1.608, 9.433, 15.113], [0.969, 9.872, 19.735]]}, "structure_after_r2SCAN": {"cell_angstrom": [10.5, 10.5, 29.0], "elements": "O O O O O Si Si O O O O O O O Si O O Si O O O Si Si Si Si O O Si O O O Si O Si O O O O O O O Si O O O Si O Si O O Si Si O O Si O Si O O Si Si O O O Si O Si O O Si O Si Hf Hf Hf Hf Hf O O O O Hf O O Hf O Hf Hf Hf O O O O Hf O Hf O O O O O O O O O O O O O O O Hf Hf O Hf O Hf O O O Hf O Hf O O O O Hf O Hf O Hf Hf Hf O O O O O O O O O Hf O Ti Ti W O O O O O O O O O Ti O O O O O Ti Ti Ti W O O O", "tags": "11101111001111100001111010001011000001101101100001000001001011000110000121212121212221212211122211122221221121121221221211112211111121221221221111111111111111111111111111", "positions_angstrom": [[2.992, 8.742, 12.68], [2.662, 5.598, 12.312], [2.243, 4.783, 9.846], [6.349, 4.383, 5.567], [6.805, 9.014, 9.025], [2.778, 8.279, 14.204], [2.204, 6.062, 10.861], [6.077, 5.058, 11.274], [3.03, 7.819, 5.919], [0.044, 4.913, 8.298], [10.104, 0.203, 9.846], [0.178, 3.877, 12.072], [9.61, 1.497, 11.915], [8.483, 5.81, 10.443], [3.63, 9.728, 11.575], [4.617, 9.996, 6.088], [5.6, 1.878, 5.573], [1.66, 4.864, 8.354], [2.139, 3.711, 7.322], [0.669, 6.472, 11.287], [7.116, 7.708, 11.286], [6.661, 3.523, 11.232], [2.47, 8.716, 9.205], [7.954, 4.515, 5.831], [6.949, 6.19, 10.514], [3.749, 8.804, 8.268], [10.024, 2.492, 7.253], [2.183, 3.877, 5.701], [6.604, 2.964, 9.693], [4.959, 3.397, 7.647], [8.092, 3.527, 11.916], [9.528, 3.026, 11.346], [3.728, 3.622, 5.271], [8.817, 10.15, 5.968], [9.662, 0.844, 5.236], [1.021, 2.878, 5.105], [1.15, 9.013, 8.266], [9.909, 4.761, 14.993], [6.291, 6.475, 9.077], [2.187, 6.271, 7.759], [2.726, 7.374, 10.098], [4.253, 2.119, 11.676], [5.723, 0.973, 8.046], [9.578, 8.245, 9.501], [2.602, 9.874, 10.338], [6.803, 7.678, 8.118], [1.872, 5.429, 5.292], [10.202, 9.527, 8.75], [5.679, 7.827, 6.949], [3.812, 0.685, 12.217], [5.149, 3.364, 6.019], [10.038, 2.383, 5.625], [9.385, 9.998, 7.469], [8.171, 4.303, 7.447], [5.798, 0.552, 6.464], [4.184, 2.209, 10.034], [9.48, 3.697, 8.195], [8.848, 3.365, 5.085], [7.16, 8.549, 16.719], [4.233, 8.568, 6.754], [6.645, 9.18, 10.624], [9.429, 3.096, 9.713], [7.244, 10.468, 6.084], [8.555, 5.945, 5.315], [9.135, 7.288, 6.034], [5.745, 2.527, 12.11], [5.35, 2.366, 8.843], [8.223, 7.359, 7.393], [0.26, 7.228, 6.212], [1.817, 6.752, 6.247], [8.934, 8.699, 5.233], [9.281, 0.066, 11.257], [1.188, 1.058, 23.41], [5.352, 4.5, 19.759], [3.782, 2.808, 22.325], [10.317, 8.089, 19.735], [9.031, 6.308, 22.302], [4.447, 1.614, 15.342], [2.666, 4.556, 22.03], [1.158, 6.573, 19.576], [7.911, 4.559, 22.017], [2.822, 6.135, 18.424], [5.153, 2.812, 23.798], [7.595, 9.802, 23.835], [6.447, 1.056, 23.421], [1.397, 0.242, 17.128], [3.783, 6.31, 22.322], [9.435, 7.42, 11.263], [9.029, 9.808, 22.301], [2.34, 2.805, 23.846], [9.644, 10.071, 15.558], [1.723, 4.134, 14.567], [4.072, 1.385, 18.061], [6.448, 4.558, 23.418], [10.398, 2.807, 23.777], [1.192, 4.555, 23.412], [6.63, 2.754, 19.939], [9.175, 9.778, 20.223], [4.398, 4.109, 15.23], [5.193, 1.064, 21.84], [5.193, 8.058, 21.838], [7.596, 6.308, 23.833], [2.338, 6.308, 23.839], [4.018, 10.06, 20.065], [7.912, 8.057, 22.014], [10.44, 1.061, 21.82], [6.836, 4.724, 18.367], [9.404, 2.802, 20.069], [10.44, 8.062, 21.822], [9.706, 9.259, 12.088], [2.447, 8.113, 17.747], [6.449, 8.055, 23.417], [5.731, 4.829, 16.588], [7.596, 2.809, 23.835], [1.192, 8.059, 23.41], [4.043, 6.075, 20.076], [3.781, 9.811, 22.321], [5.152, 9.811, 23.793], [2.255, 3.051, 16.676], [2.337, 9.808, 23.842], [7.916, 2.722, 18.398], [9.21, 6.314, 20.131], [10.385, 0.847, 19.665], [4.819, 6.659, 17.194], [10.399, 6.309, 23.776], [5.152, 6.309, 23.798], [1.704, 1.617, 19.22], [2.764, 10.024, 18.455], [9.09, 0.957, 18.043], [0.886, 7.696, 16.282], [4.268, 8.108, 14.859], [10.431, 4.766, 19.664], [9.029, 2.809, 22.302], [5.243, 1.167, 19.78], [2.664, 1.06, 22.027], [10.44, 4.556, 21.824], [9.38, 6.433, 13.134], [2.667, 8.062, 22.029], [5.19, 4.562, 21.839], [4.062, 2.854, 20.166], [10.396, 9.814, 23.775], [7.911, 1.057, 22.024], [6.956, 5.781, 15.379], [0.784, 5.396, 13.179], [2.074, 1.436, 14.478], [0.786, 0.557, 15.541], [8.69, 6.086, 14.794], [3.098, 2.964, 14.579], [10.433, 2.244, 15.819], [1.807, 4.296, 19.093], [3.412, 3.046, 12.773], [1.351, 5.844, 16.89], [9.922, 8.599, 17.79], [5.114, 9.311, 11.08], [9.521, 7.321, 15.699], [4.687, 9.76, 17.034], [4.178, 4.364, 18.065], [2.783, 2.859, 18.416], [6.904, 0.306, 15.644], [6.453, 2.77, 16.78], [1.742, 6.997, 14.416], [9.686, 4.024, 17.839], [7.628, 10.379, 11.065], [5.381, 8.179, 16.356], [8.635, 9.716, 16.948], [0.421, 3.858, 16.313], [5.623, 1.008, 16.568], [6.584, 0.776, 18.307], [1.814, 9.268, 15.108], [1.187, 9.653, 19.683]]}, "run_times": ["melt and quench of 2 cells with the learned potential PET-MAD, 64 runs (170 atoms): 3,708 to 6,446 s each on 4 vCPUs (AMD EPYC).", "r²SCAN relaxation, 128 runs (170 atoms): 111 to 1,023 s each on 16 vCPUs (AMD EPYC, Intel Xeon).", "HSE06 single point, 4 runs (170 atoms): 633 to 946 s each on 16 vCPUs (AMD EPYC, Intel Xeon)."]}